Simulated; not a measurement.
{"formula": "GdI2Br", "space_group": "C2/m", "property": "band gap", "method": {"name": "HSE06, without phonons or spin–orbit coupling, but for the values that name the coupling", "program": "dft", "known_error": "In our tests on 150 semiconductors to which it gave 1 to 4 eV, HSE06 missed the measured gap by 0.3 eV on average, and was up to about 1 eV too narrow in ionic ones."}, "notes": ["That is with the moments along c, and is only an estimate, since a magnet's band edges may be other states in the two methods.", "Coordinates of k are in the reciprocal axes of the conventional cell.", "The remaining notes are on the crystal's structure and ground state.", "r²SCAN+rVV10 can choose the wrong magnetic order, or give one to a crystal that really has none."], "structure": {"cell": {"a": 7.546, "b": 12.703, "c": 7.321, "beta": 109.38}, "sites": [["Gd", "4g", 0, 0.1632, 0], ["I", "8j", 0.2487, 0.1681, 0.7461], ["Br", "4i", 0.2149, 0, 0.2337]], "relaxed_in": "r²SCAN+rVV10", "starting_structure": "a calculated one, made by putting other elements into a structure from the Materials Project or the Crystallography Open Database and relaxing it with the learned potential PET-OMat"}, "values": {"band_gap_eV": 3.64, "gap_type": "indirect", "valence_top_at": "zone-boundary point k = (0, 1, 0)", "conduction_bottom_at": "zone-boundary point k = (0.5, 0.5, −0.5)", "least_direct_gap_eV": 3.7, "least_direct_gap_at": "zone-boundary point k = (0, 1, 0)", "band_gap_with_spin_orbit_eV": 3.35}, "ground_state": {"method": "r²SCAN+rVV10", "program": "dft", "energy_above_hull_meV_per_atom": 18, "band_gap_eV": 2.53, "band_gap_with_spin_orbit_eV": 2.23, "magnetic_order": "antiferromagnetic"}, "notes_on_the_results": {"notes": ["The gap with spin–orbit coupling is HSE06's, less the 0.29 eV that the coupling takes from the gap in r²SCAN+rVV10 on this structure."]}, "run_times": {"this_property": ["HSE06 single point with band energies (8 atoms, 3×3×3 k-mesh, bands at 5 k-points, spin-polarised): 45 s on 16 vCPUs (Intel Xeon)."]}}